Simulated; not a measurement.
{"formula": "Ca2Zn2Al", "space_group": "C2/m", "property": "electric field gradients and quadrupole couplings", "method": {"name": "r²SCAN", "program": "dft", "known_error": "In our tests on 74 crystals, 83 quadrupole couplings of various elements lay typically 10% from the measured ones, and within 25% four times in five, though small ones can be far off."}, "notes": ["The gradients are for atoms at rest. Vzz is the tensor's principal value of largest size. A coupling is the size of eQVzz/h, for the isotope's tabulated quadrupole moment Q (Stone, IAEA, INDC(NDS)-0833, 2021). A site's number counts its element's sites in the structure's order."], "caution": "Some of these results are doubtful; see the notes after them.", "values": {"sites": {"Ca1": {"Vzz_1e21_V_per_m2": 1.24, "asymmetry": 0.19, "isotope": "43Ca", "quadrupole_coupling_size_MHz": 1.23, "highest_NQR_line_MHz": 0.262}, "Ca2": {"Vzz_1e21_V_per_m2": -1.25, "asymmetry": 0.14, "isotope": "43Ca", "quadrupole_coupling_size_MHz": 1.23, "highest_NQR_line_MHz": 0.264}, "Zn1": {"Vzz_1e21_V_per_m2": 2.8, "asymmetry": 0.88, "isotope": "67Zn", "quadrupole_coupling_size_MHz": 8.26, "highest_NQR_line_MHz": 2.23}, "Zn2": {"Vzz_1e21_V_per_m2": -3.88, "asymmetry": 0.49, "isotope": "67Zn", "quadrupole_coupling_size_MHz": 11.4, "highest_NQR_line_MHz": 3.29}, "Al": {"Vzz_1e21_V_per_m2": 1.38, "asymmetry": 0.92, "Vzz_axis": "along c", "isotope": "27Al", "quadrupole_coupling_size_MHz": 4.88, "highest_NQR_line_MHz": 1.31}}}, "structure": {"cell": {"a": 11.192, "b": 4.392, "c": 10.812, "beta": 118.38}, "sites": [["Ca", "4i", 0.0023, 0, 0.3311], ["Ca", "4i", 0.1926, 0, 0.1101], ["Zn", "4i", 0.3653, 0, 0.4421], ["Zn", "4i", 0.4958, 0, 0.1175], ["Al", "4i", 0.2741, 0, 0.6344]], "relaxed_in": "r²SCAN", "starting_structure": "a calculated one from the Alexandria database"}, "ground_state": {"method": "r²SCAN", "program": "dft", "energy_above_hull_meV_per_atom": 24, "magnetic_order": "none"}, "notes_on_the_results": {"notes": ["By Löwdin's projections, Al's p orbital along the axis of Vzz holds 0.96 electrons, and the two across it 1.05 each on average. These counts move charge from anions to cations, so they compare only between sites with like neighbours, and to about 0.03 electron. In our tests an imbalance of under 0.2 electron followed the gradient poorly.", "At Ca1, Ca2, Zn1 and Zn2, a coarser mesh of k-points may change the gradient by up to a quarter, or by 0.04 × 10²¹ V/m² where it is small.", "Where the asymmetry is near 1, Vzz's sign and axis say little.", "The remaining notes are on the crystal's structure and ground state.", "The crystal lies 24 meV per atom above another structure of this formula, one built by analogy with a form of Ca₂Cu₂Ga, in space group Immm."]}, "run_times": {"this_property": ["r²SCAN single point with electric field gradients, 2 runs (10 atoms): 21 s (960 k-points) and 34 s (1,920 k-points) on 16 vCPUs (AMD EPYC).", "r²SCAN single point (10 atoms, 450 k-points): 17 s on 16 vCPUs (AMD EPYC).", "Together these used 19 vCPU-minutes."]}}